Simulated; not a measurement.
{"formula": "HfRh2P2", "space_group": "P-3m1", "property": "relaxed structure and formation energy", "method": {"name": "r²SCAN", "program": "dft", "known_error": "On compounds other than oxides and halides in our tests, it missed measured formation enthalpies by 0.06 eV per atom and volumes by 1.6% on average. Its competing phases and elements may have used any of our builds. Put on one zero, their energies agreed within 0.13 meV per atom in nine of ten, but about one magnetic run in fifty ended in another state."}, "notes": ["A learned potential took the relaxation's first steps, and DFT finished it. No distortion of lower symmetry was looked for, except any that an order of spins or orbitals brings, so the crystal may be unstable against one.", "The values with spin–orbit coupling rest on a further run, with no atom moved. All the others leave it out.", "The hull is built from a list of measured and predicted phases of these elements, in the same method. Most of those were relaxed by a learned potential and then loosely by DFT, which in a few left the potential's cell as it was.", "In our tests the cohesive energies of 22 transition metals missed by 0.4 eV per atom on average, and a compound carries its elements' errors in proportion.", "The states at the Fermi level are averaged over about 0.1 eV.", "The formation energy is relative to hcp Hf, fcc Rh and black P (measured enthalpies usually start from red P or else from white P, which lies higher).", "Our list of phases has no other structure of this formula, so none was compared."], "structure": {"cell": {"a": 3.85, "c": 6.046}, "sites": [["Hf", "1a", 0, 0, 0], ["Rh", "2d", "1/3", "2/3", 0.3523], ["P", "2d", "1/3", "2/3", 0.7484]], "relaxed_in": "r²SCAN", "before_relaxation": {"source": "a calculated one from the Alexandria database", "space_group": "P-3m1", "cell": {"a": 3.869, "c": 6.078}, "sites": [["Hf", "1a", 0, 0, 0], ["Rh", "2d", "1/3", "2/3", 0.3515], ["P", "2d", "1/3", "2/3", 0.7505]]}}, "values": {"formation_energy_eV_per_atom": -1.059, "energy_above_hull_meV_per_atom": 50, "cohesive_energy_eV_per_atom": 5.86, "band_gap_eV": 0.0, "states_at_fermi_level_per_eV_per_atom": 0.4, "unenhanced_sommerfeld_coefficient_mJ_per_K2_per_mol_of_atoms": 0.93, "density_g_per_cm3": 9.55, "volume_Å3_per_atom": 15.52, "magnetic_order": "none", "formation_energy_with_spin_orbit_eV_per_atom": -1.053, "band_gap_with_spin_orbit_eV": 0.0, "states_at_fermi_level_with_spin_orbit_per_eV_per_atom": 0.41, "dimensions_of_bonding": 3, "is_polar": false, "nearest_neighbours_Å": {"Rh–P": 2.3, "Hf–P": 2.69}, "neighbours": {"Hf": "6 P at 2.69 Å and 6 Rh at 3.08 Å [HfP₆ octahedron]", "Rh": "4 P (3 at 2.30 and 1 at 2.40 Å), 3 Rh at 2.85 Å and 3 Hf at 3.08 Å [RhP₄ tetrahedron, angles 105 to 113°]", "P": "4 Rh (3 at 2.30 and 1 at 2.40 Å) and 3 Hf at 2.69 Å"}, "shortest_distances_of_other_pairs_Å": {"Hf–Hf": 3.85}, "lowest_mixture_of_other_formulas": [{"formula": "HfRhP", "space_group": "Pnma", "share_of_atoms": 0.6, "formation_energy_eV_per_atom": -1.32, "structure_is_by_analogy": true}, {"formula": "RhP2", "space_group": "P2_1/c", "share_of_atoms": 0.2, "formation_energy_eV_per_atom": -0.741, "structure_is_from": "the Materials Project"}, {"formula": "Rh2P", "space_group": "Fm-3m", "share_of_atoms": 0.2, "formation_energy_eV_per_atom": -0.844, "structure_is_from": "the Materials Project"}], "energy_above_that_mixture_meV_per_atom": 50}, "notes_on_the_results": {"notes": ["Through its 6 P, Hf shares edges with 6 Hf and 6 Rh, and corners with 12 Rh. Through its 4 P, Rh shares edges with 3 Hf and 3 Rh, and corners with 6 Hf and 6 Rh (Rh–P–Rh 113°).", "No lower state came from starting with parallel spins."]}, "run_times": {"relaxation_and_ground_state": ["The learned potential PET-MAD, first guess at the structure, which DFT may not use (5 atoms): 10 s on 4 vCPUs (AMD EPYC).", "r²SCAN single point, 5 runs (5 atoms): from 6 s (450 k-points, light settings) to 13 s (1,352 k-points) on 4 vCPUs, summing to 47 s.", "r²SCAN relaxation (5 atoms, 576 k-points, 6 steps): 13 s on 4 vCPUs (AMD EPYC).", "r²SCAN single point with band energies (5 atoms, 700 k-points, bands at 349 k-points): 13 s on 4 vCPUs (Intel Xeon).", "r²SCAN single point with density of states (5 atoms, 288 k-points, 2,304-point k-mesh for the density of states): 13 s on 4 vCPUs (AMD EPYC).", "r²SCAN+SOC single point with density of states (5 atoms, 288 k-points, 2,304-point k-mesh for the density of states): 13 s on 16 vCPUs (AMD EPYC).", "Together these used 9.9 vCPU-minutes."]}}